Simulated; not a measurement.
{"formula": "La2Rh2Ir5", "space_group": "R-3m", "property": "relaxed structure and formation energy", "method": {"name": "r²SCAN", "program": "dft", "known_error": "On alloys and other crystals with few anions or none in our tests, it missed measured formation enthalpies by 0.05 eV per atom and volumes by 1.5% on average. Its competing phases and elements may have used any of our builds. Put on one zero, their energies agreed within 0.13 meV per atom in nine of ten, but about one magnetic run in fifty ended in another state."}, "notes": ["A learned potential took the relaxation's first steps, and DFT finished it. No distortion of lower symmetry was looked for, except any that an order of spins or orbitals brings, so the crystal may be unstable against one.", "The values with spin–orbit coupling rest on a further run, with no atom moved. All the others leave it out.", "The hull is built from a list of measured and predicted phases of these elements, in the same method. Most of those were relaxed by a learned potential and then loosely by DFT, which in a few left the potential's cell as it was.", "In our tests the cohesive energies of 22 transition metals missed by 0.4 eV per atom on average, and a compound carries its elements' errors in proportion.", "The states at the Fermi level are averaged over about 0.1 eV.", "A label such as La1 counts that element's sites, in the structure's order.", "The formation energy is relative to double hcp La, fcc Rh and fcc Ir.", "Our list of phases has no other structure of this formula, so none was compared."], "structure": {"cell": {"a": 5.339, "c": 39.585}, "sites": [["La", "6c", 0, 0, 0.3526], ["La", "6c", 0, 0, 0.4497], ["Rh", "6c", 0, 0, 0.1117], ["Rh", "6c", 0, 0, 0.2219], ["Ir", "3a", 0, 0, 0], ["Ir", "9d", 0.5, 0, 0.5], ["Ir", "18h", 0.1662, 0.8338, 0.9421]], "relaxed_in": "r²SCAN", "before_relaxation": {"source": "a guess, made by putting other elements into another crystal's structure, and relaxing or resizing it with learned potentials", "space_group": "R-3m", "cell": {"a": 5.352, "c": 39.595}, "sites": [["La", "6c", 0, 0, 0.3524], ["La", "6c", 0, 0, 0.4486], ["Rh", "6c", 0, 0, 0.1117], ["Rh", "6c", 0, 0, 0.222], ["Ir", "3a", 0, 0, 0], ["Ir", "9d", 0.5, 0, 0.5], ["Ir", "18h", 0.1665, 0.8335, 0.9423]]}}, "values": {"formation_energy_eV_per_atom": -0.544, "energy_above_hull_meV_per_atom": 0, "cohesive_energy_eV_per_atom": 6.58, "band_gap_eV": 0.0, "states_at_fermi_level_per_eV_per_atom": 0.83, "unenhanced_sommerfeld_coefficient_mJ_per_K2_per_mol_of_atoms": 1.96, "density_g_per_cm3": 14.73, "volume_Å3_per_atom": 18.1, "magnetic_order": "none", "formation_energy_with_spin_orbit_eV_per_atom": -0.55, "band_gap_with_spin_orbit_eV": 0.0, "states_at_fermi_level_with_spin_orbit_per_eV_per_atom": 0.87, "dimensions_of_bonding": 3, "is_polar": false, "nearest_neighbours_Å": {"Rh–Ir": 2.62, "Ir–Ir": 2.66, "La–Ir": 3.08, "La–Rh": 3.09}, "neighbours": {"La1": "12 Ir (6 at 3.08, 3 at 3.18 and 3 at 3.42 Å) and 4 La (3 at 3.44 and 1 at 3.85 Å)", "La2": "6 Rh at 3.09 Å, 12 Ir (6 at 3.33 and 6 at 3.53 Å) and 2 La at 3.85 and 3.98 Å", "Rh1 and Rh2": "6 Ir at 2.62 to 2.68 Å, 3 Rh at 3.08 Å and 3 La at 3.09 Å", "Ir1": "6 Ir at 2.76 Å and 6 La at 3.18 Å [icosahedron]", "Ir2": "4 Rh (2 at 2.67 and 2 at 2.68 Å), 4 Ir at 2.67 Å and 4 La at 3.33 Å [icosahedron]", "Ir3": "2 Rh at 2.62 and 2.63 Å, 5 Ir (2 at 2.66, 2 at 2.68 and 1 at 2.76 Å) and 5 La (2 at 3.08, 1 at 3.42 and 2 at 3.53 Å) [icosahedron]"}, "lowest_mixture_of_other_formulas": [{"formula": "La3Rh2Ir7", "space_group": "R-3m", "share_of_atoms": 0.889, "formation_energy_eV_per_atom": -0.608, "structure_is_from": "Alexandria"}, {"formula": "Rh2Ir", "space_group": "Immm", "share_of_atoms": 0.111, "formation_energy_eV_per_atom": -0.025, "structure_is_from": "Alexandria"}], "energy_above_that_mixture_meV_per_atom": -1}, "notes_on_the_results": {"notes": ["The relaxed crystal is itself among the listed phases, one built by analogy with a form of Ce₂Ir₅B₂.", "No lower state came from starting with parallel or opposed spins."]}, "run_times": {"relaxation_and_ground_state": ["The learned potential PET-MAD, first guess at the structure, which DFT may not use (18 atoms): 10 s on 4 vCPUs (AMD EPYC).", "r²SCAN single point, 9 runs (18 atoms): from 15 s (49 k-points, spin-polarised) to 78 s (98 k-points, spin-polarised, light settings) on 4 vCPUs, summing to 6.3 min.", "r²SCAN single point, 3 runs: from 29 s (36 atoms, 49 k-points, spin-polarised, light settings) to 57 s (36 atoms, 72 k-points, spin-polarised, light settings) on 16 vCPUs (Intel Xeon), summing to 1.9 min.", "r²SCAN relaxation (18 atoms, 121 k-points, 5 steps): 13 s on 16 vCPUs (Intel Xeon).", "r²SCAN single point with band energies (18 atoms, 169 k-points, bands at 94 k-points): 31 s on 16 vCPUs (Intel Xeon).", "r²SCAN single point with density of states (18 atoms, 100 k-points, 800-point k-mesh for the density of states): 25 s on 16 vCPUs (Intel Xeon).", "r²SCAN+SOC single point with density of states (18 atoms, 100 k-points, 800-point k-mesh for the density of states): 89 s on 16 vCPUs (Intel Xeon).", "Together these used 99 vCPU-minutes."]}}